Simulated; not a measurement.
{"step": "SiH2OH* → SiH2* + OH*", "face": "Mo(110)", "about": "Part of a network of reactions for the thermal atomic layer deposition of Mo on itself. The slab was cut from the crystal at rev-vdW-DF2's lattice (a = 3.149 Å), and is 6.7 Å thick, with its lowest 50% of atoms held. In rev-vdW-DF2's tests of this slab with Cl, CO and an adatom, a finer k-mesh than the energies' moved an energy of adsorption by up to 0.03 eV (1.5%), a wider cell (where the site was the same) by 0.02 eV (0.8%), and more held layers by 0.02 eV (0.9%), where the percentages are of those energies' mean size. ", "method": "Plane-wave PAW DFT in our DFT code. rev-vdW-DF2 made the structures and vibrations, from starts that learned potentials proposed, and r²SCAN+rVV10, optB88-vdW and RPBE are single points on those structures. optB88-vdW is close kin to rev-vdW-DF2, so their agreement shows little, and RPBE has no dispersion, so it binds large fragments too weakly. A star marks what is adsorbed. Each fragment is alone in its cell on a clean face, where a film that grows is crowded and rough. Energies are electronic, with no zero-point energy unless they say so. The slab is Mo64, with its lowest 32 atoms held, in a cell of 1.12 nm² by 22.5 Å, with a dipole correction. Its k-mesh is 2×2 shifted for structures and 3×3 for energies, which are extrapolated from a Gaussian smearing of 0.2 eV. Each energy had a search for lower electronic states. rev-vdW-DF2's also tested for a magnet, and the other methods have spin only where it found one. Wavenumbers are with the slab held still, so by the reduced mass the stretch of a bond to one of its atoms is too low, by up to about half where that atom is much the lighter. Reactants and products are each at their lowest found, and apart, from runs that aren't among those timed here. Atoms count as bonded within 1.22 times the sum of their covalent radii plus 0.1 Å, and hollows of different stacking aren't told apart.", "search": "The learned potential PET-MAD began 18 scans and 40 guesses with the bonds half made, and refined the lowest, which it also tried at 24 other places. Another learned potential climbed from 32 copies of the lowest tops. DFT tried 2 of the lowest paths, and a lower one may exist. Moves between sites and conformers are taken to be faster than the step. One calculator jumped between all these structures, which is the likely cause of any warning on its trajectory's energy.", "known_errors": ["Against 15 barriers of small molecules on Ru, Rh, Ir and NiAl, derived from measurements (three are those of functionals that match molecular beams, one of them RPBE), the mean absolute error was 0.41 eV (46% of the mean size) in rev-vdW-DF2, 0.50 (55%) in r²SCAN+rVV10, 0.35 (39%) in optB88-vdW and 0.16 (18%) in RPBE. On average rev-vdW-DF2 put the 7 from the gas 0.56 eV (77%) too low, the 5 splittings on the surface 0.29 eV (31%) too low and the 3 recombinations 0.28 eV (22%) too high. In rev-vdW-DF2, 29 differences between them of over 0.2 eV (0.87 on average) were 58% off, and 86% had the right sign. So rev-vdW-DF2 missed our pass mark (0.2 eV and 25%, with differences under 50% off and 85% right in sign). RPBE met it. Trends between faces are barely tested. No measured case had a halogen, a precursor or a large ligand, or was on Mo or a silicide.", "A random 162 steps were searched again on PET-MAD alone, about three times as hard and from another seed. In rev-vdW-DF2 its top was over 0.1 eV lower (about 14% of a typical barrier) in 24, and that much higher in 11. Only 10 of the lower ones were converged saddles that lead to the products, and those were at most 0.5 eV lower.", "As a test of the program alone, VASP made r²SCAN+rVV10 single points on the same structures for 1099 steps of smaller fragments without spin. Its barriers differed from our DFT code's by a mean 0.004 eV (0.6% of their mean size), and by at most 0.03."], "outcome": "The top is a saddle that was converged on DFT's forces, with a negative curvature along its mode. DFT relaxations from its two sides gave the structures before and after it. Those could stop at 0.05 eV/Å, so either may be a shelf and no true minimum.", "top_above_the_reactants_eV": {"rev-vdW-DF2": 0.47, "r²SCAN+rVV10": 0.57, "optB88-vdW": 0.43, "RPBE": 0.71, "range": "0.28 eV, 51% of their mean size (0.14 eV without RPBE)"}, "reaction_energy_eV": {"rev-vdW-DF2": -0.35, "r²SCAN+rVV10": -0.38, "optB88-vdW": -0.37, "RPBE": -0.11, "range": "0.27 eV, 89% of their mean size (0.03 eV without RPBE)", "signs": "agree"}, "rates": {"about": "By transition-state theory, at kT/h over the highest in free energy of the top and the two sides, with no tunnelling, diffusion or count of equivalent paths. Where two fragments meet, a constant is per site, and is to be multiplied by both coverages. The adsorbate's atoms vibrate harmonically on a rigid slab, with imaginary modes and those under 50 cm⁻¹ raised to that, which understates the entropy of what is loosely bound.", "°C": [200, 300, 400], "forward": {"rev-vdW-DF2_zero_point_change_to_the_top_eV": -0.01, "rev-vdW-DF2_prefactor_over_the_top_at_300_°C_per_s": "1.8e+12", "log10_rate_constant_per_s": {"rev-vdW-DF2": [7.3, 8.2, 8.8], "r²SCAN+rVV10": [6.3, 7.4, 8.1], "optB88-vdW": [7.8, 8.6, 9.1], "RPBE": [4.8, 6.1, 7.0], "range": [3.0, 2.5, 2.1], "range_without_RPBE": [1.5, 1.2, 1.0]}}, "backward": {"rev-vdW-DF2_zero_point_change_to_the_top_eV": 0.0, "rev-vdW-DF2_prefactor_over_the_top_at_300_°C_per_s": "2.2e+12", "log10_rate_constant_per_s": {"rev-vdW-DF2": [3.6, 5.1, 6.2], "r²SCAN+rVV10": [2.2, 4.0, 5.2], "optB88-vdW": [3.8, 5.3, 6.3], "RPBE": [3.7, 5.2, 6.2], "range": [1.6, 1.3, 1.1], "range_without_RPBE": [1.6, 1.3, 1.1]}}}, "in_rev-vdW-DF2": {"apart": {"SiH2OH*": "Si to 3 Mo; H to 1 Mo (×2)", "OH*": "O to 3 Mo", "SiH2*": "Si to 4 Mo; H to 1 Mo"}, "along_the_path": {"before": {"eV_against_the_top_on_the_structures_mesh": -0.27, "parting_O1–Si3_Å": 1.83, "bonded": "O to 2 Mo; Si to 3 Mo; H to 1 Mo"}, "top": {"eV_against_the_top_on_the_structures_mesh": 0.0, "parting_O1–Si3_Å": 2.54, "bonded": "O to 2 Mo; Si to 3 Mo; H to 1 Mo"}, "after": {"eV_against_the_top_on_the_structures_mesh": -0.49, "parting_O1–Si3_Å": 3.95, "bonded": "O to 2 Mo; Si to 4 Mo; H to 1 Mo"}}, "at_the_top": {"bonds_to_the_slab_Å": {"O1–Mo(s)": [2.17, 2.2], "Si3–Mo(s)": [2.42, 2.5, 3.0], "H4–Mo(s)": [1.85]}, "own_bonds_Å": {"O1–H2": 0.98, "Si3–H4": 1.68, "Si3–H5": 1.5}, "bader_charge_e": -0.82, "bader_charges_e": {"O1": -1.18, "H2": 0.55, "Si3": 0.98, "H4": -0.55, "H5": -0.62}, "work_function_eV": {"clean": 4.84, "with_it": 4.54}, "d_band_centre_of_the_bonded_atoms_when_clean_eV": -0.21, "largest_move_of_a_slab_atom_Å": 0.13, "wavenumbers_cm-1": "119i 123 187 237 336 395 457 504 570 611 658 1124 1483 2111 3558", "structure_Å": "O1 0.00 0.00 1.77; H2 0.01 0.79 2.34; Si3 0.88 -2.38 1.98; H4 -0.79 -2.48 1.81; H5 0.83 -2.28 3.48; Mo(s) -1.41 0.03 0.09; Mo(s) 1.37 -0.10 0.09; Mo(s) -0.58 -2.67 -0.02; Mo(s) 2.32 -2.61 0.05"}}, "run_times": ["a search for a fragment's poses with the learned potential PET-MAD (69 atoms): 315 s on 16 vCPUs (AMD EPYC).", "a search for a step's saddles with the learned potential PET-MAD (69 atoms): 471 s on 16 vCPUs (AMD EPYC).", "rev-vdW-DF2 search for a saddle and its ends in our DFT code, with the learned potential PET-MAD choosing the steps (69 atoms): 644 s on 16 vCPUs (AMD EPYC).", "rev-vdW-DF2 relaxation of a slab in our DFT code (64 atoms): 29 s on 16 vCPUs (AMD EPYC).", "rev-vdW-DF2 single point on a slab in our DFT code, with a search for lower electronic states, 3 runs (64 to 69 atoms): 19 to 324 s each on 16 vCPUs (AMD EPYC).", "r²SCAN+rVV10 single point on a slab in our DFT code, with a search for lower electronic states, 2 runs (64 to 69 atoms): 123 to 264 s each on 16 vCPUs (AMD EPYC).", "optB88-vdW single point on a slab in our DFT code, with a search for lower electronic states, 2 runs (64 to 69 atoms): 37 to 70 s each on 16 vCPUs (AMD EPYC).", "RPBE single point on a slab in our DFT code, with a search for lower electronic states, 2 runs (64 to 69 atoms): 32 to 51 s each on 16 vCPUs (AMD EPYC).", "searches for saddles and their ends with a learned potential, and not DFT (69 atoms): 22 s on one shared H100.", "rev-vdW-DF2 force constants of an adsorbate by finite differences in our DFT code (69 atoms): 549 s on 16 vCPUs (AMD EPYC)."]}